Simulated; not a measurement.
{"formula": "AgAlCl5", "space_group": "C2/c", "property": "band gap", "method": {"name": "HSE06, without phonons or spin–orbit coupling", "program": "dft", "known_error": "We have no test on such magnets, and in our tests on 44 magnetic insulators of 3d metals HSE06 missed the measured gap by 0.7 eV on average."}, "notes": ["Whether the gap is direct is judged in the zone of the magnetic cell, which is twice as large as the crystal's primitive cell and folds its bands.", "The remaining notes are on the crystal's structure and ground state.", "r²SCAN+rVV10 can choose the wrong magnetic order, or give one to a crystal that really has none."], "structure": {"cell": {"a": 9.049, "b": 10.161, "c": 8.642, "beta": 111.03}, "sites": [["Ag", "4a", 0, 0, 0], ["Al", "4e", 0, 0.3262, 0.25], ["Cl", "4e", 0, 0.8937, 0.25], ["Cl", "8f", 0.1398, 0.2031, 0.1477], ["Cl", "8f", 0.1647, 0.4366, 0.4441]], "relaxed_in": "r²SCAN+rVV10", "starting_structure": "a calculated one from the Alexandria database"}, "values": {"band_gap_eV": 1.46, "gap_type": "direct", "least_direct_gap_eV": 1.46, "sizes_of_the_largest_moments_within_atomic_spheres_μB": {"Ag": 0.38}}, "ground_state": {"method": "r²SCAN+rVV10", "program": "dft", "energy_above_hull_meV_per_atom": 32, "band_gap_eV": 0.47, "magnetic_order": "antiferromagnetic"}, "run_times": {"this_property": ["HSE06 single point with band energies (28 atoms, 8 k-points, bands at 5 k-points, spin-polarised): 79 s on 32 vCPUs (Intel Xeon)."]}}